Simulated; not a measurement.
{"formula": "TiPd2", "space_group": "I4/mmm", "property": "optical response and colour of a metal", "method": {"name": "r²SCAN", "program": "dft", "known_error": "In our tests on 21 metals, its reflectance near 633 nm missed the measured one by 4 percentage points in the median, but by 19 to 28 in copper, TiN and AuAl₂, and in an earlier test by 38 in VN."}, "notes": ["The spectrum is that of independent particles, without local fields or spin–orbit coupling. The free electrons' damping isn't calculated, but taken as 0.1 eV. The transitions between bands are smeared by 0.1 eV, and their lifetimes, which would smooth peaks and dips, are left out.", "A reflectance is a flat surface's at normal incidence, and the colour is that of its mirror reflection in daylight. They and ε are means over polarisations. The film is free-standing and has that mean ε, and the sunlight is AM1.5G. The sphere is far smaller than the wavelength, and a value for a range is a mean over photon energy.", "The lowest plasmon is taken as the first energy at which ε₁ rises through zero with an ε₂ under 2, or under 5 if that zero is sharp. The strongest peak of energy loss can lie far higher. Over 8 eV ε₁ often grazes zero, so the plasmon can be many eV wide, and another zero could have counted. Its energy hasn't been tested against measurement."], "structure": {"cell": {"a": 3.244, "c": 8.681}, "sites": [["Ti", "2a", 0, 0, 0], ["Pd", "4e", 0, 0, 0.3429]], "relaxed_in": "r²SCAN", "starting_structure": "a calculated one from the Materials Project"}, "values": {"unscreened_plasma_energy_of_free_electrons_eV": 4.44, "least_unscreened_plasma_energy_over_polarisations_eV": 3.26, "polarisation_of_plasmon_and_onset": "across c", "lowest_plasmon_eV": 9.94, "interband_onset_eV": null, "reflectance_percent": {"450 nm": 52, "550 nm": 51, "633 nm": 49, "650 nm": 49}, "permittivity_at_633_nm": {"ε1": 15, "ε2": 21}, "interband_ε2": {"0.5 eV": 30, "0.75 eV": 26, "1 eV": 16, "1.25 eV": 14, "1.5 eV": 12, "2 eV": 21, "3 eV": 28, "5 eV": 8.3}, "colour_CIELAB": {"L*": 77, "a*": 0, "b*": -2, "C*": 2}, "sunlight_absorbed_by_an_opaque_piece_percent": 47, "daylight_through_a_10_nm_film_percent": 19, "width_of_hyperbolic_range_eV": 0.0, "absorption_of_a_small_sphere_in_water_um2_per_um3": {"400 to 700 nm": 8.0, "700 to 1350 nm": 5.3}, "mean_interband_ε2_from_800_to_2500_nm": 19}, "ground_state": {"method": "r²SCAN", "program": "dft", "energy_above_hull_meV_per_atom": 0, "magnetic_order": "none"}, "notes_on_the_results": {"notes": ["The free electrons' plasma energy is 4.44 eV (4.9 across c and 3.3 along c). The plasmon is given for light polarised across c, where the crystal conducts best. That polarisation's ε₁ first rises through zero at 1.30 eV, but with an ε₂ of 17 that is too damped to count as a plasmon. The lowest zero that is sharp, or has little loss, is the plasmon at 9.94 eV.", "Up to 8 eV, the mean ε₂ of the transitions between bands has a local peak of 28 at 3.2 eV. For light polarised across c, the ε₂ of the transitions between bands is already over 1 at 0.3 eV, the lowest energy that is looked at, so no onset is given. A clear window, in which it stays under 1 just above the plasmon, is looked for only where the plasmon lies under 5 eV.", "At 633 nm, depending on the polarisation, it reflects 47% across c and 53% along c, a contrast of 6 points.", "The absorption of a small sphere of it in water has no strong, clear peak between 0.5 and 5 eV, but rises to 61 μm² per μm³ by 5 eV. The sphere's plasmon needs ε₁ near −3.5 and a small ε₂.", "From 0.74 eV to 1.30 eV, ε₁ is negative for one polarisation and positive for another. But to count as hyperbolic it has to be larger in size than ε₂ in both, and no such range is 0.05 eV wide. Within that stretch it comes nearest at 0.91 eV, where ε is −15 + 25i across c and 7.0 + 11i along c."]}, "run_times": {"this_property": ["r²SCAN single point with independent-particle optics (3 atoms, 1,600 k-points, 30 empty bands): 3.9 min on 4 vCPUs (AMD EPYC)."]}}